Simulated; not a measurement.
{"formula": "Cs2NpO4(O2)", "space_group": "Immm", "property": "relaxed structure and formation energy", "method": {"name": "r²SCAN", "program": "dft", "known_error": "On compounds of Pa to Cm in our tests, with or without rVV10, it missed over 50 measured formation enthalpies by 0.07 to 0.08 eV per atom and 147 volumes by 2.2% on average."}, "notes": ["A learned potential took the relaxation's first steps, and DFT finished it. No distortion of lower symmetry was looked for, except any that an order of spins or orbitals brings, so the crystal may be unstable against one.", "The values with spin–orbit coupling rest on a further run, with no atom moved and the spins started along c. All the others leave it out. With Pa to Cm we haven't tested the coupling's effect on the formation energy against measurement, and it can differ much between functionals and between programs.", "The hull is built from a list of measured and predicted phases of these elements, in the same method. Most of those were relaxed by a learned potential and then loosely by DFT, which in a few left the potential's cell as it was.", "In our tests the cohesive energies of Th to Cm missed by up to 1 eV per atom.", "A label such as O1 counts that element's sites, in the structure's order.", "The formation energy is relative to bcc Cs, α-Np and O₂ molecules.", "Our list of phases has no other structure of this formula, so none was compared.", "Neptunium has no stable isotope, so this crystal is radioactive.", "Its gap is called direct or indirect in the zone of the magnetic cell, which is twice as large as the crystal's primitive cell and folds its bands.", "Where the moments lie on non-metals, the gap in r²SCAN can be far narrower than a hybrid functional's.", "With spin–orbit coupling a gap in r²SCAN is usually too narrow, so it needn't be nearer the real one than the gap without.", "r²SCAN can choose the wrong magnetic order, or give one to a crystal that really has none."], "structure": {"cell": {"a": 5.011, "b": 6.319, "c": 12.263}, "sites": [["Cs", "4i", 0, 0, 0.3353], ["Np", "2a", 0, 0, 0], ["O", "4h", 0, 0.3949, 0.5], ["O", "8l", 0, 0.2035, 0.1116]], "relaxed_in": "r²SCAN", "before_relaxation": {"source": "a calculated one from the Alexandria database", "space_group": "Immm", "cell": {"a": 5.049, "b": 6.483, "c": 12.399}, "sites": [["Cs", "4i", 0, 0, 0.3337], ["Np", "2a", 0, 0, 0], ["O", "4h", 0, 0.3959, 0.5], ["O", "8l", 0, 0.2016, 0.1118]]}}, "values": {"formation_energy_eV_per_atom": -2.035, "energy_above_hull_meV_per_atom": 72, "cohesive_energy_eV_per_atom": 4.57, "band_gap_eV": 1.01, "gap_is_direct": true, "least_direct_gap_eV": 1.01, "density_g_per_cm3": 5.12, "volume_Å3_per_atom": 21.57, "magnetic_order": "antiferromagnetic", "kind_of_order_is_decided_in_this_method": true, "net_moment_μB_per_formula_unit": 0.0, "formation_energy_with_spin_orbit_eV_per_atom": -2.058, "band_gap_with_spin_orbit_eV": 0.88, "dimensions_of_bonding": 3, "is_polar": false, "nearest_neighbours_Å": {"O–O": 1.33, "Np–O": 1.88, "Cs–O": 3.03}, "neighbours": {"Cs": "8 O (2 at 3.03, 4 at 3.20 and 2 at 3.21 Å)", "Np": "8 O (4 at 1.88 and 4 at 2.59 Å)", "O1": "1 O at 1.33 Å, 2 Np at 2.59 Å and 2 Cs at 3.21 Å", "O2": "1 Np at 1.88 Å and 3 Cs (1 at 3.03 and 2 at 3.20 Å)"}, "lowest_mixture_of_other_formulas": [{"formula": "Cs2NpO4", "space_group": "I4/mmm", "share_of_atoms": 0.778, "formation_energy_eV_per_atom": -2.701, "structure_is_from": "the Materials Project"}, {"formula": "O2", "space_group": "C2/m", "share_of_atoms": 0.222, "formation_energy_eV_per_atom": -0.028, "structure_is_from": "the Materials Project"}], "energy_above_that_mixture_meV_per_atom": 72}, "notes_on_the_results": {"notes": ["The lowest orders that were compared lie within 1 meV per magnetic atom of each other, so in this method the crystal would order only below about 10 K, if at all, unless other pairs of spins couple more strongly.", "Through its 8 O, Np shares edges with 2 Np. That count leaves out Cs."]}, "run_times": {"relaxation_and_ground_state": ["The learned potential PET-OMat, first guess at the structure, which DFT may not use (9 atoms): 8 s on 4 vCPUs (Intel Xeon).", "r²SCAN single point, 11 runs: from 7 s (9 atoms, 72 k-points, light settings) to 79 s (9 atoms, 256 k-points, spin-polarised) on 4 vCPUs (Intel Xeon), summing to 4.6 min.", "r²SCAN single point, 3 runs (spin-polarised): from 11 s (9 atoms, 48 k-points) to 32 s (18 atoms, 128 k-points) on 16 vCPUs, summing to 56 s.", "r²SCAN relaxation (9 atoms, 96 k-points, spin-polarised, 6 steps): 27 s on 16 vCPUs (Intel Xeon).", "r²SCAN single point with band energies, 3 runs (18 atoms, spin-polarised): from 15 s (18 k-points, bands at 10 k-points) to 52 s (128 k-points, bands at 44 k-points) on 16 vCPUs (Intel Xeon), summing to 92 s.", "r²SCAN+SOC single point with band energies, 2 runs (18 atoms, 18 k-points): 1.8 min (bands at 10 k-points) and 10 min (with a search for the band edges over many further k-points) on 16 vCPUs (Intel Xeon).", "Together these used 4.4 vCPU-hours."]}}